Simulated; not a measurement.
{"formula": "Ca3In2Si3O12", "space_group": "Ia-3d", "property": "point defect", "of": {"defect": "F on O's site"}, "method": {"name": "r²SCAN supercell at one k-point, searched from several starting structures in PBEsol, corrected for its size, and set against HSE06's band edges", "program": "VASP 6.6.1, with our DFT code for the band edges and the permittivity, and pydefect 0.10.1 for the correction"}, "notes": ["Charges from +1 to −1 were calculated, in a supercell of 80 atoms whose images lie 10.7 Å apart. There, at one mean-value k-point, away from Γ, VASP relaxed ten defect structures with PBEsol, and then, with r²SCAN, the best at each charge that the defect held. A relaxation stops, often at its first step in the second functional, once it is predicted to gain under 4 meV more in the first or 8 meV in the second, and that gain is counted. One that runs out of steps may have up to 50 meV left. The size correction (after Kumagai and Oba) uses a static permittivity of 9.6.", "The remaining notes are on the crystal's structure and ground state.", "The gap in r²SCAN is typically 20 to 30% too narrow, by our tests."], "caution": "Some of these results are doubtful; see the notes after them.", "structure": {"cell": {"a": 12.331}, "sites": [["Ca", "24c", 0.125, 0, 0.25], ["In", "16a", 0, 0, 0], ["Si", "24d", 0.375, 0, 0.25], ["O", "96h", 0.0404, 0.0528, 0.6611]], "relaxed_in": "r²SCAN", "starting_structure": "a calculated one from the Materials Project"}, "values": {"host_band_gap_eV": 5.66, "stable_charges": null, "transition_levels": [{"charges": "+1/0", "above_valence_band_eV": null, "below_conduction_band_eV": null}, {"charges": "0/-1", "above_valence_band_eV": null, "below_conduction_band_eV": null}], "formation_energy_with_fermi_level_at_valence_band_top_eV": {"+1": -2.31, "0": null, "-1": 7.92}, "formation_energy_with_fermi_level_in_mid_gap_eV": 0.52, "growth_for_these_energies": {"favours_the_defect": "most", "chemical_potentials_from_elements_at_0_K_eV": {"F": -4.26, "O": -3.16}, "in_equilibrium_with": ["elemental In", "solid CaF₂ from the Materials Project", "solid SiO₂ from the Materials Project"]}, "unpaired_electrons": {"+1": 0, "0": 1, "-1": 0}}, "ground_state": {"method": "r²SCAN", "program": "our DFT code", "energy_above_hull_meV_per_atom": 0, "magnetic_order": "none"}, "notes_on_the_results": {"notes": ["Aligned by the mean electrostatic potential, HSE06's valence-band top lies 0.81 eV below r²SCAN's, and its conduction-band bottom 0.27 eV above r²SCAN's, whose gap is 4.59 eV with the supercell's settings. Unless it is said below, a deep level stays put while those edges move, so its depth changes by that edge's shift.", "The charges' crossing (+1/−1) lies 5.12 eV above the valence-band top.", "At a charge of +1, it has 1 Si at 1.71 Å, 1 In at 2.36 Å and 1 Ca at 2.57 Å, where O had 1 Si at 1.65 Å, 1 In at 2.15 Å and 1 Ca at 2.41 Å. At a charge of −1, it has 1 Si at 1.62 Å, where O had 1 Si at 1.65 Å, 1 In at 2.15 Å and 1 Ca at 2.41 Å (of which 1 Ca is now 2.68 Å away and 1 In is now 2.71 Å away), and lies 0.8 Å off the site. At a charge of 0 the defect has the localised electron. 47% of its orbital is on one In, with 33% in all on four O nearby. The In's 5 bonds to O, of 2.09 to 2.14 Å, lengthen by between 0.06 and 0.13 Å, and its bond to F, of 2.36 Å, lengthens by 0.25 Å.", "The following capture's numbers are only for information, and aren't settled, since the energy of one of its two charges isn't. At a charge of 0 the defect can capture a hole from the valence-band top, which frees 4.60 eV. The atoms then move, by 3.8 amu^½ Å in mass-weighted distance, and give 1.72 eV to phonons, so the emission peaks at 2.89 eV. Of that relaxation, 0.40 eV is the correction for the cell's size, mostly for the ions' polarisation beyond it. The motion and its forces are only those within the cell. By the forces that set off that motion, the phonons' mean energy is 60 meV, and so the Huang–Rhys factor is 29. That makes the band 0.76 eV wide at half its height in the cold, and 0.83 eV at 300 K. The two states' parabolas cross 1.2 eV up, which is the classical barrier to capture without light. Any error in HSE06's gap passes into these energies.", "At a charge of 0 the electron is loosely trapped. In our tests such ones came out up to 1.1 eV deeper than in HSE06, so that charge's energy and levels aren't settled.", "These numbers aren't settled, and are only for information. The charges that came out stable are +1, 0 and −1. With the Fermi level at the valence-band top, the formation energy came out at 2.30 eV at a charge of 0. A localised carrier's energy is from an orbital of the distorted cell without it, and moves with its band edge from r²SCAN to HSE06. Counted from the valence-band top, the runs put the level (+1/0) at 4.61 eV and the level (0/−1) at 5.62 eV.", "F₂ and O₂ are taken as no richer than at 1000 K and 1 bar, and all else is at 0 K. With the Fermi level less than 2.31 eV above the valence-band top its energy is below zero, so it would form until it had pushed the Fermi level back.", "Only the nearest neighbours are listed, so longer bonds may be left out. HSE06 often makes so wide a gap too narrow, by a few tenths of an eV or, in the widest, by over 2 eV, so levels may lie further from one edge or both than is given, and one just inside the true gap may be missed. The edges' error also passes into the formation energies of charged states, and of those with a shallow or localised carrier."], "on_the_method": {"known_error": "Twenty donors' levels were 0.15 eV from measured ones on average, but the seven deeper than 0.1 eV were 0.4 off and the worst 1.4; formation energies were 0.5 eV off for Schottky and Frenkel pairs, nearly all in halides, and a like calculation of neutral oxygen vacancies was 0.8 eV off."}}, "run_times": {"this_property": ["Our DFT code, r²SCAN single point (80 atoms, 3×3×3 k-mesh): 11 s on 16 vCPUs (AMD EPYC).", "Our DFT code, HSE06 single point (80 atoms, 2×2×2 k-mesh): 2.9 min on 32 vCPUs (AMD EPYC).", "Our DFT code, r²SCAN single point with band energies (80 atoms, 3×3×3 k-mesh, bands at 4 k-points): 12 s on 16 vCPUs (AMD EPYC).", "Our DFT code, r²SCAN DFPT Γ-point phonons, permittivity and Born charges with their ground state (80 atoms, 3×3×3 k-mesh, further k-points of its own for the field's response): 5.4 min on 16 vCPUs (AMD EPYC).", "pydefect, finite-size charge corrections, 12 runs: 2 s each on 4 vCPUs (AMD EPYC), summing to 24 s.", "Its runs, timed or not, include those on the perfect crystal, and any on an element, but not those behind its hull of competing phases."]}}